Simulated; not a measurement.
{"series": "Exchange of F in MoF6 with a co-reactant, in the gas", "what_changes": "the co-reactant", "about": "These values are gathered from the members' own records, and the series may have further members that aren't given here. A pair of members is compared in the methods that have both. The methods disagree on it if two put it in opposite orders, each by more than any stated margin, and it's otherwise too close to tell if one is within that margin. Signs are counted likewise. A percentage is null where the mean size is within the margin. Agreement between methods doesn't show that they're right.", "quantities": [{"quantity": "the reaction's enthalpy at 298 K, in kJ/mol", "methods_and_checks": ["Single points, in Gaussian bases, on PBE0-D3(BJ) structures, with shared vibrational and spin–orbit terms. CCSD(T) is in a triple-zeta basis, with MP2's correction to quadruple zeta. A member may never have been made. The check that follows covers only the members that are marked as within it. On 30 measured exchange enthalpies (nearly all the mean, per ligand, of replacing all of a centre's halides, methyls or hydrides with HF or water), ωB97M-V is off by a mean of 5 kJ/mol (11%), and passes the marks that were set beforehand."], "members": [{"member": "H2, which leaves H on the centre and gives H–F", "ωB97M-V": 104.7, "PBE0-D3(BJ)": 102.9, "r²SCAN-D4": 135.1, "ωB97M(2)": 118.5, "CCSD(T)": 98.5}, {"member": "SiH4, which leaves H on the centre and gives SiH3–F", "ωB97M-V": -5.5, "PBE0-D3(BJ)": 2.8, "r²SCAN-D4": 20.9, "ωB97M(2)": 9.1, "CCSD(T)": -13.1}, {"member": "NH3, which leaves NH2 on the centre and gives H–F", "ωB97M-V": 30.5, "PBE0-D3(BJ)": 25.1, "r²SCAN-D4": 39.5, "ωB97M(2)": 29.1, "CCSD(T)": 9.5}, {"member": "H2O, which leaves OH on the centre and gives H–F", "ωB97M-V": 14.0, "PBE0-D3(BJ)": 10.8, "r²SCAN-D4": 17.1, "ωB97M(2)": 13.8, "CCSD(T)": 5.4}], "agreement": {"margin": 4.0, "all methods": {"on_each_member's_sign": {"agree": 3, "disagree": 1}, "on_each_pair's_order": {"agree": 5, "disagree": 0, "too_close_to_tell": 1}}, "PBE0-D3(BJ) against ωB97M-V": {"on_each_member's_sign": {"agree": 3, "disagree": 0, "too_close_to_tell": 1}, "on_each_pair's_order": {"agree": 6, "disagree": 0}, "mean_difference": -0.525, "mean_absolute_difference_as_percent_of_the_mean_size": 12.1, "mean_absolute_difference_in_changes_between_members_as_percent_of_their_mean_size": 12.2}, "r²SCAN-D4 against ωB97M-V": {"on_each_member's_sign": {"agree": 3, "disagree": 1}, "on_each_pair's_order": {"agree": 5, "disagree": 0, "too_close_to_tell": 1}, "mean_difference": 17.2, "mean_absolute_difference_as_percent_of_the_mean_size": 44.5, "mean_absolute_difference_in_changes_between_members_as_percent_of_their_mean_size": 28.6}, "ωB97M(2) against ωB97M-V": {"on_each_member's_sign": {"agree": 3, "disagree": 1}, "on_each_pair's_order": {"agree": 6, "disagree": 0}, "mean_difference": 6.7, "mean_absolute_difference_as_percent_of_the_mean_size": 19.4, "mean_absolute_difference_in_changes_between_members_as_percent_of_their_mean_size": 17.9}, "CCSD(T) against ωB97M-V": {"on_each_member's_sign": {"agree": 4, "disagree": 0}, "on_each_pair's_order": {"agree": 6, "disagree": 0}, "mean_difference": -10.9, "mean_absolute_difference_as_percent_of_the_mean_size": 28.1, "mean_absolute_difference_in_changes_between_members_as_percent_of_their_mean_size": 13.1}}}, {"quantity": "the saddle point's enthalpy over the separate reactants at 298 K, in kJ/mol", "methods_and_checks": ["Single points, in Gaussian bases, on PBE0-D3(BJ) structures, with shared vibrational and spin–orbit terms. CCSD(T) is in a triple-zeta basis, with MP2's correction to quadruple zeta. A member may never have been made. The check that follows covers only the members that are marked as within it. A check on 9 measured activation energies (of β-hydride elimination from alkyls of B, Al and Ga, and of the decay of SiH4, Si2H6 and GeH4) missed its marks, as only 5 gave a saddle in PBE0. With ωB97M-V added for such saddles, 9 of the same cases give one, and ωB97M-V is off by a mean of 10 kJ/mol (6.3%), and most on Si2H6, whose saddle lies under its products. Its changes between like molecules are 83% off, and too few are clear for a verdict. Any complex of the two reactants isn't calculated here. Where a Lewis acid meets a base such as NH3 or H2O, the barrier from their complex can be higher by 100 kJ/mol or more."], "members": [{"member": "H2, which leaves H on the centre and gives H–F", "ωB97M-V": 168.8, "PBE0-D3(BJ)": 157.9, "r²SCAN-D4": 159.3, "ωB97M(2)": 175.1, "CCSD(T)": 171.1}, {"member": "SiH4, which leaves H on the centre and gives SiH3–F", "ωB97M-V": 92.3, "PBE0-D3(BJ)": 89.3, "r²SCAN-D4": 87.4, "ωB97M(2)": 99.9, "CCSD(T)": 93.3}, {"member": "NH3, which leaves NH2 on the centre and gives H–F", "ωB97M-V": 69.4, "PBE0-D3(BJ)": 66.0, "r²SCAN-D4": 64.7, "ωB97M(2)": 76.9, "CCSD(T)": 65.7}, {"member": "H2O, which leaves OH on the centre and gives H–F", "ωB97M-V": 60.5, "PBE0-D3(BJ)": 59.2, "r²SCAN-D4": 48.1, "ωB97M(2)": 67.7, "CCSD(T)": 62.5}], "agreement": {"margin": 4.0, "all methods": {"on_each_member's_sign": {"agree": 4, "disagree": 0}, "on_each_pair's_order": {"agree": 5, "disagree": 0, "too_close_to_tell": 1}}, "PBE0-D3(BJ) against ωB97M-V": {"on_each_member's_sign": {"agree": 4, "disagree": 0}, "on_each_pair's_order": {"agree": 6, "disagree": 0}, "mean_difference": -4.65, "mean_absolute_difference_as_percent_of_the_mean_size": 4.8, "mean_absolute_difference_in_changes_between_members_as_percent_of_their_mean_size": 8.4}, "r²SCAN-D4 against ωB97M-V": {"on_each_member's_sign": {"agree": 4, "disagree": 0}, "on_each_pair's_order": {"agree": 6, "disagree": 0}, "mean_difference": -7.87, "mean_absolute_difference_as_percent_of_the_mean_size": 8.1, "mean_absolute_difference_in_changes_between_members_as_percent_of_their_mean_size": 8.0}, "ωB97M(2) against ωB97M-V": {"on_each_member's_sign": {"agree": 4, "disagree": 0}, "on_each_pair's_order": {"agree": 6, "disagree": 0}, "mean_difference": 7.15, "mean_absolute_difference_as_percent_of_the_mean_size": 7.3, "mean_absolute_difference_in_changes_between_members_as_percent_of_their_mean_size": 1.2}, "CCSD(T) against ωB97M-V": {"on_each_member's_sign": {"agree": 4, "disagree": 0}, "on_each_pair's_order": {"agree": 5, "disagree": 0, "too_close_to_tell": 1}, "mean_difference": 0.4, "mean_absolute_difference_as_percent_of_the_mean_size": 2.3, "mean_absolute_difference_in_changes_between_members_as_percent_of_their_mean_size": 5.5}}}]}